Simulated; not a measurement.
{"reaction": "Mo(O)HF2 → MoOF + HF", "what": "Reductive elimination of H–F from difluorohydridooxomolybdenum, in the gas", "about": "Each species is calculated as one uncharged molecule in vacuum, in its lowest form found, whatever its form in a real solid, liquid or vapour. Molecules are chosen to fill series, and some have never been made.", "series": ["Reductive elimination of H–X from Mo(O)HX2, in the gas"], "method": {"program": "The DFT code, in Gaussian basis sets, with all electrons and scalar relativity (X2C).", "structures": "Shapes, conformers and spins were searched with the learned potential OrbMol-v2. The lowest few of each spin were then relaxed in PBE0-D3(BJ), which also gave the harmonic vibrations. That used x2c-TZVPPall on C and H, and the energies' basis on other atoms.", "energies": "Single points on those structures, each with a search for lower electronic states, in x2c-TZVPPall (quadruple zeta from K on) with added diffuse functions, and with no counterpoise correction. Open shells are unrestricted, and so is a singlet where that lowers it. Each species has the spin that is lowest in ωB97M-V, which is the main method. ωB97M(2) is a double hybrid. Its second-order term can fail badly for a partly filled d shell, above all in the first row.", "CCSD(T)": "On restricted Hartree–Fock orbitals, in x2c-TZVPPall, plus MP2's change on going to x2c-QZVPPall with added diffuse functions. Hf to Hg instead have cc-pwCVTZ-PP and cc-pwCVQZ-PP, with core potentials. The valence is correlated, with any shells just under it, and the rest is frozen. It isn't extrapolated to a complete basis.", "thermal_terms": "An ideal gas at 1 bar, of rigid rotors with PBE0-D3(BJ)'s unscaled harmonic vibrations. The entropy of modes under about 100 cm⁻¹ is damped by Grimme's formula. Only one conformer counts, so entropies and free energies of floppy molecules are rough. All the methods share these terms, and the spin–orbit shift.", "charges_and_bond_orders": "Intrinsic charges and spin populations come from the DFT code's own form of intrinsic atomic orbitals, and bond orders are Wiberg–Mayer indices in similar orbitals.", "spin_orbit_coupling": "Its shift is that of self-consistent two-component PBE0, in a triple-zeta basis with spin–orbit core potentials on heavy atoms. A light degenerate radical has its first-order lowering instead, and a free F, Cl or Br atom has its hydride's shift plus that lowering (an atom's from the DFT code's built-in PBE atom)."}, "check_against_measurements": "This reaction counts as unchecked, as the check had too few cases like it. On 16 measured enthalpies of reductive elimination (of H2, CH4, SiH4 or a halogen, mostly from groups 13 and 14), ωB97M-V is off by a mean of 11 kJ/mol (3.7%), and passes the marks that were set beforehand.", "check_of_the_search": "Of 139 random reactions that were searched again, with 2.5 times the effort and other random starts, 0 of 263 species and 2 of 32 saddles came out over 4 kJ/mol lower. The largest fall in a barrier was 41 kJ/mol (13%). The reaction enthalpies moved by a mean of 0.1 kJ/mol (0.04%). That leaves out 1 whose repeat hadn't ended.", "products_less_reactants": {"enthalpy_at_298_K_kJ_per_mol": {"ωB97M-V": 231.5, "PBE0-D3(BJ)": 223.6, "r²SCAN-D4": 249.5, "ωB97M(2)": 228.1, "CCSD(T)": 218.1}, "agreement": "The 5 values agree on its sign. They span 31 kJ/mol, or 14% of ωB97M-V's.", "its_parts_kJ_per_mol": {"ωB97M-V electronic energy": 228.3, "spin–orbit shift": -0.2, "PBE0-D3(BJ) zero-point energy": -0.9, "heating to 298 K": 4.3}, "PBE0-D3(BJ)_entropy_at_298_K_J_per_mol_K": 142, "ωB97M-V_Gibbs_energy_at_1_bar_kJ_per_mol": {"298 K": 189, "500 K": 161, "700 K": 133}, "D3(BJ)_dispersion's_part_of_PBE0's_value_kJ_per_mol": 3.4}, "barrier": {"path": "One step, in the reactant's spin, in which a hydrogen moves from the centre to the ligand, which leaves. No other mechanism was searched, and one may be faster. No saddle in the product's spin was searched, nor the crossing to it, so the real rate may be higher or lower by powers of ten.", "search": "It's the lowest found in 16 tries with the learned potential OrbMol-v2, refined in ωB97M-V. It was followed downhill to both sides in ωB97M-V too.", "check_against_measurements": "This reaction counts as unchecked, as the check had too few cases like it. A check on 9 measured activation energies (of β-hydride elimination from alkyls of B, Al and Ga, and of the decay of SiH4, Si2H6 and GeH4) missed its marks, as only 5 gave a saddle in PBE0. With ωB97M-V added for such saddles, 9 of the same cases give one, and ωB97M-V is off by a mean of 10 kJ/mol (6.3%), and most on Si2H6, whose saddle lies under its products. Its changes between like molecules are 83% off, and too few are clear for a verdict.", "notes": ["PBE0-D3(BJ) gave no saddle here that could be followed down to both sides, so for this barrier the structures and vibrations of the saddle and the reactants are ωB97M-V's.", "The saddle is a doublet, and leads to products of that spin or to their complex. Reaching the quartet product needs a change of spin, and a saddle in that spin may lie lower.", "In enthalpy the saddle lies below the separate products, so parting those takes more than this barrier."], "from_the_separate_reactants_to_the_saddle_without_tunnelling": {"enthalpy_at_298_K_kJ_per_mol": {"ωB97M-V": 221.8, "PBE0-D3(BJ)": 223.8, "r²SCAN-D4": 232.3, "ωB97M(2)": 224.9, "CCSD(T)": 221.8}, "agreement": "The 5 values agree on its sign. They span 10 kJ/mol, or 5% of ωB97M-V's.", "its_parts_kJ_per_mol": {"ωB97M-V electronic energy": 226.5, "spin–orbit shift": -0.2, "ωB97M-V zero-point energy": -4.3, "heating to 298 K": -0.2}, "ωB97M-V_entropy_at_298_K_J_per_mol_K": 7, "ωB97M-V_Gibbs_energy_at_1_bar_kJ_per_mol": {"298 K": 220, "500 K": 219, "700 K": 218}, "D3(BJ)_dispersion's_part_of_PBE0's_value_kJ_per_mol": 0.2}, "saddle_in_ωB97M-V_with_PBE0's_charges_and_orders": {"imaginary_wavenumber_cm⁻¹": 698, "breaking": [{"bond": "Mo–H", "length_Å": 1.894, "order": 0.41}, {"bond": "Mo–F", "length_Å": 2.121, "order": 0.4}], "forming": [{"bond": "F–H", "length_Å": 1.078, "order": 0.44}], "moving_hydrogen's_intrinsic_charge_e": 0.32, "centre's_intrinsic_charge_e": 1.15, "atoms_Å": "Mo 0.000 0.000 0.000; O 0.984 -1.100 -0.716; H 1.164 1.224 0.856; F 0.857 0.765 1.783; F -1.557 0.762 -0.720"}}, "rates": {"method": "Transition-state theory for this one path, with no tunnelling or recrossing. It's capped where the step or its reverse would outrun the collisions of hard spheres 5 Å across. No saddle in the product's spin was searched, nor the crossing to it, so the real rate may be higher or lower by powers of ten. It's the forward rate alone, in the high-pressure limit, so a small molecule at a reactor's pressure can be far slower, and a surface far faster. The rates aren't checked against measurements, and an error of 10 kJ/mol changes one 8-fold at 300 °C. The methods share their entropies, whose error can be tenfold too, and isn't in the spread.", "200 °C": {"log10_of_the_rate_per_s": {"ωB97M-V": -11.2, "PBE0-D3(BJ)": -11.4, "r²SCAN-D4": -12.3, "ωB97M(2)": -11.5, "CCSD(T)": -11.2}, "spread_across_methods_in_powers_of_ten": 1.2, "in_ωB97M-V": {"set_by": "the saddle", "ΔH_kJ_per_mol": 221, "log10_of_the_prefactor_of_exp(−ΔH/RT)_per_s": 13.2}}, "300 °C": {"log10_of_the_rate_per_s": {"ωB97M-V": -6.8, "PBE0-D3(BJ)": -7.0, "r²SCAN-D4": -7.8, "ωB97M(2)": -7.1, "CCSD(T)": -6.8}, "spread_across_methods_in_powers_of_ten": 1.0, "in_ωB97M-V": {"set_by": "the saddle", "ΔH_kJ_per_mol": 220, "log10_of_the_prefactor_of_exp(−ΔH/RT)_per_s": 13.2}}, "400 °C": {"log10_of_the_rate_per_s": {"ωB97M-V": -3.8, "PBE0-D3(BJ)": -4.0, "r²SCAN-D4": -4.6, "ωB97M(2)": -4.0, "CCSD(T)": -3.8}, "spread_across_methods_in_powers_of_ten": 0.8, "in_ωB97M-V": {"set_by": "the saddle", "ΔH_kJ_per_mol": 220, "log10_of_the_prefactor_of_exp(−ΔH/RT)_per_s": 13.2}}}, "species": [{"species": "Mo(O)HF2", "name": "difluorohydridooxomolybdenum", "formula": "HF2MoO", "spin": "doublet", "⟨S²⟩_in_ωB97M-V": 0.755, "starts_relaxed": {"by the learned potential": 16, "by DFT, until clearly higher": 5}, "in_PBE0-D3(BJ)": {"bonds_to_the_centre": [{"ligand": "O", "count": 1, "distances_Å": {"Mo–O": 1.645}, "bond_order": 2.05, "relaxed_force_constant_N_per_m": 934, "ligand's_intrinsic_charge_e": -0.46}, {"ligand": "H", "count": 1, "distances_Å": {"Mo–H": 1.669}, "bond_order": 0.88, "relaxed_force_constant_N_per_m": 238, "ligand's_intrinsic_charge_e": -0.13}, {"ligand": "F", "count": 2, "distances_Å": {"Mo–F": 1.858}, "bond_order": 0.72, "relaxed_force_constant_N_per_m": 429, "ligand's_intrinsic_charge_e": -0.51}], "angles_degrees": {"F–Mo–F": [114], "F–Mo–H": [100], "F–Mo–O": [120], "H–Mo–O": [96]}, "centre's_charge_e": {"intrinsic": 1.6, "Bader": 2.32}, "centre's_intrinsic_spin_population": 0.99, "dipole_moment_D": 0.33, "highest_filled_level_eV": -7.59, "orbital_gap_eV": 4.29, "zero_point_energy_kJ_per_mol": 36.8, "entropy_at_298_K_J_per_mol_K": 321, "strongest_harmonic_infrared_bands_[cm⁻¹,km/mol]": [[667, 50], [683, 197], [716, 50], [1086, 172], [2021, 59]], "atoms_Å": "Mo 0.000 0.000 0.000; O 0.850 -1.073 -0.913; H 0.960 1.318 -0.354; F 0.174 -0.018 1.850; F -1.637 0.637 -0.606"}}, {"species": "MoOF", "name": "fluorooxomolybdenum", "formula": "FMoO", "spin": "quartet", "⟨S²⟩_in_ωB97M-V": 3.768, "spins_tried": ["doublet", "quartet"], "electronic_energies_of_other_low_spins_over_this_one_kJ_per_mol": {"broken-symmetry doublet (a mixture of spins, with ⟨S²⟩ = 1.44 in ωB97M-V)": {"ωB97M-V": 40.6, "PBE0-D3(BJ)": 52.0, "r²SCAN-D4": 46.4, "ωB97M(2)": 53.5}}, "starts_relaxed": {"by the learned potential": 18, "by DFT, until clearly higher": 6}, "in_PBE0-D3(BJ)": {"bonds_to_the_centre": [{"ligand": "O", "count": 1, "distances_Å": {"Mo–O": 1.663}, "bond_order": 2.1, "relaxed_force_constant_N_per_m": 841, "ligand's_intrinsic_charge_e": -0.52}, {"ligand": "F", "count": 1, "distances_Å": {"Mo–F": 1.88}, "bond_order": 0.66, "relaxed_force_constant_N_per_m": 389, "ligand's_intrinsic_charge_e": -0.56}], "angles_degrees": {"F–Mo–O": [140]}, "centre's_charge_e": {"intrinsic": 1.08, "Bader": 1.54}, "centre's_intrinsic_spin_population": 3.07, "dipole_moment_D": 1.38, "highest_filled_level_eV": -6.4, "orbital_gap_eV": 3.68, "zero_point_energy_kJ_per_mol": 11.2, "entropy_at_298_K_J_per_mol_K": 289, "strongest_harmonic_infrared_bands_[cm⁻¹,km/mol]": [[182, 6], [651, 130], [1032, 200]], "atoms_Å": "Mo 0.000 0.000 0.000; O 1.614 0.274 0.290; F -1.439 0.735 -0.962"}}, {"species": "HF", "name": "hydrogen fluoride", "formula": "HF", "smiles": "F", "spin": "singlet"}], "run_times": ["search over shapes, conformers and spins, with the learned potential OrbMol-v2, 3 runs (2 to 5 atoms): 10 to 18 s each on 4 vCPUs (AMD EPYC).", "PBE0-D3(BJ) relaxations and vibrations, in the DFT code, 3 runs (2 to 5 atoms): 4 to 466 s each on 4 vCPUs (AMD EPYC).", "single points in four functionals, with PBE0's charges and bond orders, in the DFT code, 6 runs (2 to 5 atoms): 9 to 130 s each on 4 vCPUs (AMD EPYC).", "PBE0 single points without and with spin–orbit coupling, in the DFT code, 5 runs (2 to 5 atoms): 3 to 42 s each on 4 vCPUs (AMD EPYC).", "CCSD(T) in a triple-zeta basis, and MP2 in a quadruple-zeta one, in the DFT code, 3 runs (5 atoms): 67 to 93 s each on 8 vCPUs (AMD EPYC).", "CCSD(T) in a triple-zeta basis, and MP2 in a quadruple-zeta one, in the DFT code, 2 runs (2 to 3 atoms): 3 to 40 s each on 4 vCPUs (AMD EPYC).", "search for the saddle point, with the learned potential OrbMol-v2 (5 atoms): 49 s on 4 vCPUs (AMD EPYC).", "PBE0-D3(BJ) saddle search and vibrations, in the DFT code (5 atoms): 102 s on 4 vCPUs (AMD EPYC).", "ωB97M-V saddle search, relaxations and vibrations, in the DFT code (5 atoms): 964 s on 4 vCPUs (AMD EPYC)."]}